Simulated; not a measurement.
{"formula": "La2Rh2Ga", "space_group": "Immm", "property": "relaxed structure and formation energy", "method": {"name": "r²SCAN", "program": "dft", "known_error": "On alloys and other crystals with few anions or none in our tests, it missed measured formation enthalpies by 0.05 eV per atom and volumes by 1.5% on average. Its competing phases and elements may have used any of our builds. Put on one zero, their energies agreed within 0.13 meV per atom in nine of ten, but about one magnetic run in fifty ended in another state."}, "notes": ["A learned potential took the relaxation's first steps, and DFT finished it. No distortion of lower symmetry was looked for, except any that an order of spins or orbitals brings, so the crystal may be unstable against one.", "The hull is built from a list of measured and predicted phases of these elements, in the same method. Most of those were relaxed by a learned potential and then loosely by DFT, which in a few left the potential's cell as it was.", "In our tests the cohesive energies of 22 transition metals missed by 0.4 eV per atom on average, and a compound carries its elements' errors in proportion.", "The states at the Fermi level are averaged over about 0.1 eV.", "The formation energy is relative to double hcp La, fcc Rh and α-Ga."], "structure": {"cell": {"a": 4.318, "b": 5.926, "c": 8.622}, "sites": [["La", "4i", 0, 0, 0.3004], ["Rh", "4g", 0, 0.248, 0], ["Ga", "2b", 0, 0.5, 0.5]], "relaxed_in": "r²SCAN", "before_relaxation": {"source": "a calculated one from the Alexandria database", "space_group": "Immm", "cell": {"a": 4.31, "b": 5.959, "c": 8.692}, "sites": [["La", "4i", 0, 0, 0.2989], ["Rh", "4g", 0, 0.2529, 0], ["Ga", "2b", 0, 0.5, 0.5]]}}, "values": {"formation_energy_eV_per_atom": -0.825, "energy_above_hull_meV_per_atom": 29, "cohesive_energy_eV_per_atom": 5.14, "band_gap_eV": 0.0, "states_at_fermi_level_per_eV_per_atom": 0.68, "unenhanced_sommerfeld_coefficient_mJ_per_K2_per_mol_of_atoms": 1.6, "density_g_per_cm3": 8.33, "volume_Å3_per_atom": 22.06, "magnetic_order": "none", "dimensions_of_bonding": 3, "is_polar": false, "nearest_neighbours_Å": {"Rh–Ga": 2.61, "La–Rh": 2.98}, "neighbours": {"La": "6 Rh (2 at 2.98 and 4 at 3.14 Å), 4 Ga (2 at 3.37 and 2 at 3.43 Å) and 5 La (1 at 3.44 and 4 at 3.77 Å)", "Rh": "2 Ga at 2.61 Å (112° apart), 2 Rh at 2.94 and 2.99 Å and 6 La (2 at 2.98 and 4 at 3.14 Å)", "Ga": "4 Rh at 2.61 Å and 8 La (4 at 3.37 and 4 at 3.43 Å) [icosahedron]"}, "lowest_mixture_of_other_formulas": [{"formula": "LaRhGa", "space_group": "Pnma", "share_of_atoms": 0.6, "formation_energy_eV_per_atom": -0.883, "structure_is_by_analogy": true}, {"formula": "LaRh", "space_group": "P6_3/mmc", "share_of_atoms": 0.4, "formation_energy_eV_per_atom": -0.812, "structure_is_from": "Alexandria"}], "energy_above_that_mixture_meV_per_atom": 29}, "notes_on_the_results": {"notes": ["Another structure of this formula, one from Alexandria in space group C2/c, lies 27 meV per atom below the crystal. That structure has a formation energy of −0.853 eV per atom and 22.0 Å³ per atom, and is listed with 10 atoms in its primitive cell. On its own mesh of k-points, that structure's gap is zero in r²SCAN.", "No lower state came from starting with parallel or opposed spins."]}, "run_times": {"relaxation_and_ground_state": ["The learned potential PET-MAD, first guess at the structure, which DFT may not use (5 atoms): 12 s on 4 vCPUs (Intel Xeon).", "r²SCAN single point, 11 runs: from 7 s (5 atoms, 256 k-points, light settings) to 30 s (10 atoms, 128 k-points, spin-polarised, light settings) on 4 vCPUs (Intel Xeon), summing to 3.1 min.", "r²SCAN relaxation (5 atoms, 432 k-points, 5 steps): 20 s on 4 vCPUs (Intel Xeon).", "r²SCAN single point with band energies (5 atoms, 576 k-points, bands at 322 k-points): 24 s on 4 vCPUs (Intel Xeon).", "Together these used 16 vCPU-minutes."]}}